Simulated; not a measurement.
{"title": "The residual resistivity of amorphous Ru80Si20", "composition, at.%": {"Ru": 80.0, "Si": 20.0}, "series": ["The residual resistivity of amorphous Ru–Si"], "method": "The Kubo–Greenwood formula, summed by our own script on the levels and velocities of plane-wave PAW DFT in VASP 6.6.1, in r²SCAN, PBEsol and LDA, all on structures that PBEsol relaxed at 400 eV on 2×2×2 k-points. Each method has one self-consistent run on each cell, on 8 other inequivalent k-points, at 400 eV, with a Gaussian smearing of 0.1 eV and the PBE PAW datasets Si and Ru. The runs have no spin, and no moments were tried. A periodic cell conducts perfectly by itself, so each one's conductivity, as a mean over directions, was summed with an added scattering rate η of 0.1 to 0.5 eV (a Lorentzian's half width), and fitted to 1/(ρ + aη) + cη. The result is the cells' mean ρ, and the extrapolation is our own. The atoms are at rest, so it leaves out phonons, as well as grain boundaries, surfaces, spin–orbit coupling and localisation beyond the cell.", "structures found by": "Three glasses of 140 atoms in a cube were quenched on the learned potential PET-MAD-XS, which has no spin, with every mass set to 40 u. Each random packing was held at 4200 K for 4 ps, cooled to 1260 K at a fixed volume, in 20 ps, and then further at zero pressure. The learned potential PET-MAD relaxed its atoms, and PBEsol then relaxed those and its volume. That is a far faster quench than any real one, and a deposited film may be less dense, differently ordered, partly crystalline or of several phases.", "our tests": "We haven't tested the size of the glass's cell, or the speed of its quench.", "lab check": "This method missed its lab check on glasses. r²SCAN (or PBEsol, for one with moments) was off by a factor of 1.5 on average, where our limit for passing is 1.35, against the measured resistivities of 14 amorphous alloys of transition metals with Si, Al or N. It was too low for 12 of them, and sevenfold too low for the richest in Si. It also put two of Ti with Si in the wrong order, among three pairs that differ only in composition. All were of two elements, only one had N, and none had Cu, Ru, Rh, Ir, B, C, O or two transition metals.", "results": {"r²SCAN": {"the residual resistivity, in µΩ·cm": 129, "the same from each cell alone, µΩ·cm": [130, 130, 127], "the same from η of 0.2 to 0.6 eV, µΩ·cm": 126, "states at the Fermi level, per eV and atom": 0.84}, "PBEsol": {"the residual resistivity, in µΩ·cm": 125, "the same from each cell alone, µΩ·cm": [126, 125, 123], "the same from η of 0.2 to 0.6 eV, µΩ·cm": 122, "states at the Fermi level, per eV and atom": 0.89}, "LDA": {"the residual resistivity, in µΩ·cm": 124, "the same from each cell alone, µΩ·cm": [124, 124, 122], "the same from η of 0.2 to 0.6 eV, µΩ·cm": 121, "states at the Fermi level, per eV and atom": 0.89}}, "the methods' range, as % of their mean": 4, "the relaxed cells, in PBEsol": {"density, g/cm³": 10.7, "shortest and typical distance from an atom of the first element to the nearest of the second, Å": {"Si–Si": [2.48, 3.37], "Si–Ru": [2.25, 2.36], "Ru–Ru": [2.33, 2.53]}}, "the first cell": {"vectors, Å": [[12.342, 0.0, 0.0], [0.0, 12.342, 0.0], [0.0, 0.0, 12.342]], "atoms, Å": [["Si", 9.99, 11.81, 11.6], ["Si", 6.72, 3.52, 7.98], ["Si", 6.56, 2.76, 3.85], ["Si", 3.19, 0.63, 5.03], ["Si", 6.52, 6.61, 10.48], ["Si", 3.54, 11.56, 11.97], ["Si", 0.39, 10.94, 5.73], ["Si", 1.68, 7.3, 11.41], ["Si", 10.17, 2.19, 7.48], ["Si", 10.89, 8.11, 5.38], ["Si", 6.64, 9.94, 9.8], ["Si", 6.79, 1.55, 11.22], ["Si", 8.68, 11.35, 3.26], ["Si", 11.01, 2.24, 3.52], ["Si", 5.33, 9.14, 5.81], ["Si", 9.93, 4.46, 11.53], ["Si", 6.3, 10.85, 12.07], ["Si", 11.28, 7.34, 8.76], ["Si", 3.72, 6.23, 8.0], ["Si", 0.29, 3.72, 1.03], ["Si", 2.04, 9.58, 2.35], ["Si", 5.58, 8.12, 2.24], ["Si", 1.37, 4.09, 4.91], ["Si", 3.67, 3.53, 10.88], ["Si", 0.58, 4.26, 9.17], ["Si", 9.73, 8.22, 0.86], ["Si", 9.22, 9.57, 7.54], ["Si", 9.53, 5.08, 2.81], ["Ru", 5.19, 12.19, 10.25], ["Ru", 1.84, 4.86, 7.15], ["Ru", 5.73, 3.86, 11.94], ["Ru", 2.67, 2.98, 8.76], ["Ru", 10.47, 0.67, 1.24], ["Ru", 4.44, 1.66, 2.9], ["Ru", 8.2, 1.99, 9.03], ["Ru", 8.95, 12.02, 7.73], ["Ru", 4.48, 4.02, 7.16], ["Ru", 2.61, 11.18, 9.77], ["Ru", 7.37, 5.77, 8.24], ["Ru", 0.88, 6.03, 0.87], ["Ru", 8.7, 1.36, 2.94], ["Ru", 8.85, 3.52, 4.49], ["Ru", 6.41, 0.38, 3.91], ["Ru", 6.26, 8.39, 12.33], ["Ru", 6.43, 0.36, 7.97], ["Ru", 3.33, 5.14, 0.23], ["Ru", 8.07, 12.12, 0.76], ["Ru", 8.28, 9.05, 5.38], ["Ru", 2.69, 2.53, 6.26], ["Ru", 7.91, 11.96, 10.2], ["Ru", 2.37, 4.84, 2.57], ["Ru", 11.45, 0.1, 7.33], ["Ru", 4.63, 1.5, 0.12], ["Ru", 0.2, 1.25, 5.2], ["Ru", 10.31, 3.22, 1.49], ["Ru", 11.96, 9.52, 3.58], ["Ru", 6.77, 4.43, 5.75], ["Ru", 1.24, 7.36, 3.13], ["Ru", 8.12, 6.95, 2.09], ["Ru", 1.43, 11.8, 3.76], ["Ru", 1.34, 3.52, 11.3], ["Ru", 9.08, 2.12, 11.7], ["Ru", 4.72, 3.97, 1.99], ["Ru", 11.04, 7.02, 3.19], ["Ru", 5.44, 7.96, 8.78], ["Ru", 7.76, 1.94, 6.38], ["Ru", 6.86, 5.01, 3.16], ["Ru", 4.3, 10.28, 8.16], ["Ru", 2.87, 1.22, 10.54], ["Ru", 5.59, 12.06, 1.65], ["Ru", 8.27, 8.15, 9.33], ["Ru", 6.86, 2.14, 1.29], ["Ru", 4.54, 6.13, 3.24], ["Ru", 6.16, 10.04, 3.78], ["Ru", 5.29, 2.37, 9.42], ["Ru", 7.61, 9.69, 1.75], ["Ru", 2.45, 5.6, 9.88], ["Ru", 3.17, 7.42, 1.37], ["Ru", 3.93, 0.63, 8.08], ["Ru", 4.96, 6.22, 5.75], ["Ru", 4.01, 11.32, 3.51], ["Ru", 7.83, 11.58, 5.51], ["Ru", 2.76, 0.14, 1.6], ["Ru", 2.04, 2.3, 3.57], ["Ru", 3.41, 8.2, 6.74], ["Ru", 12.07, 4.62, 3.16], ["Ru", 0.31, 2.6, 7.34], ["Ru", 2.89, 8.31, 9.34], ["Ru", 9.05, 4.27, 6.98], ["Ru", 12.05, 5.84, 10.69], ["Ru", 8.06, 4.51, 0.78], ["Ru", 5.25, 11.62, 5.96], ["Ru", 1.09, 7.24, 7.67], ["Ru", 9.86, 0.99, 5.41], ["Ru", 10.71, 3.33, 9.62], ["Ru", 0.15, 11.38, 9.4], ["Ru", 10.44, 0.74, 9.69], ["Ru", 6.87, 10.11, 7.46], ["Ru", 4.51, 9.59, 10.86], ["Ru", 12.12, 8.43, 1.14], ["Ru", 2.61, 2.67, 1.07], ["Ru", 1.63, 0.2, 7.26], ["Ru", 8.36, 6.76, 11.77], ["Ru", 10.44, 7.99, 10.89], ["Ru", 5.2, 1.83, 5.84], ["Ru", 2.94, 10.6, 5.77], ["Ru", 4.26, 7.09, 11.16], ["Ru", 3.62, 8.63, 3.93], ["Ru", 9.53, 5.82, 9.46], ["Ru", 10.18, 10.46, 1.43], ["Ru", 11.22, 3.64, 5.52], ["Ru", 2.57, 6.28, 4.99], ["Ru", 1.62, 9.93, 7.8], ["Ru", 0.36, 11.07, 1.51], ["Ru", 8.74, 6.19, 4.82], ["Ru", 5.89, 6.0, 0.9], ["Ru", 7.68, 4.16, 10.41], ["Ru", 9.41, 8.88, 3.36], ["Ru", 12.28, 6.09, 5.36], ["Ru", 11.79, 10.22, 11.66], ["Ru", 10.11, 10.31, 9.6], ["Ru", 8.5, 9.65, 11.58], ["Ru", 11.44, 5.19, 7.64], ["Ru", 5.12, 5.06, 9.55], ["Ru", 11.59, 9.31, 7.35], ["Ru", 9.52, 7.15, 7.13], ["Ru", 10.66, 5.99, 0.79], ["Ru", 4.15, 3.97, 4.58], ["Ru", 0.42, 8.82, 9.84], ["Ru", 6.93, 7.53, 6.75], ["Ru", 10.29, 10.78, 5.51], ["Ru", 6.6, 7.39, 4.26], ["Ru", 11.65, 1.95, 11.77], ["Ru", 0.45, 1.36, 1.84], ["Ru", 0.91, 0.04, 11.77], ["Ru", 1.18, 8.52, 5.48], ["Ru", 0.49, 1.61, 9.59], ["Ru", 11.21, 12.04, 3.46], ["Ru", 4.27, 9.9, 1.28], ["Ru", 1.95, 9.59, 12.1]]}, "run_times": ["melting and quenching, on the learned potential PET-MAD-XS, 3 runs (140 atoms): 1,210 to 1,497 s each on 4 vCPUs (AMD EPYC).", "relaxations with the learned potential PET-MAD, and not DFT, 3 runs (140 atoms): 22 to 39 s each on 4 vCPUs (AMD EPYC).", "PBEsol relaxation, in VASP, 6 runs (140 atoms): 388 to 2,691 s each on 32 vCPUs (AMD EPYC, Intel Xeon).", "r²SCAN single point with optical matrix elements, in VASP, 3 runs (140 atoms): 798 to 1,613 s each on 32 vCPUs (AMD EPYC, Intel Xeon).", "PBEsol single point with optical matrix elements, in VASP, 3 runs (140 atoms): 781 to 1,202 s each on 32 vCPUs (AMD EPYC).", "LDA single point with optical matrix elements, in VASP, 3 runs (140 atoms): 775 to 968 s each on 32 vCPUs (AMD EPYC, Intel Xeon)."]}